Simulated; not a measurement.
{"formula": "Bi6NbO12", "space_group": "R-3", "property": "orbital make-up of the electronic states", "method": {"name": "r²SCAN, with Löwdin's projections of the states", "program": "our DFT code", "known_error": "In our tests on 61 crystals, our DFT code and VASP agreed within 0.05 eV on a centre and 1 point on a share nine times in ten, but another choice of orbitals often changes a share by 10 to 60% of itself, and typically moves a centre by 0.1 eV, or by 0.3 for an early metal's d and 0.7 for a metal's p."}, "notes": ["Our DFT code projects the states on free atoms' orbitals, made orthogonal by Löwdin's method, and our own script averages over energy, so counts and shares are approximate.", "A shell's centre is the mean energy of the middle 80% of its filled states, over all its element's atoms, and its marks are the means around their 10% and 90% points. Its count includes its share of the bonds, so a formally empty shell has one too.", "What a shell has below the lowest energy that is counted, as in the 2s bands of N, O and F, is left out, so its count can be short.", "Energies are from the Fermi level, and states are counted down to −12 eV, or −17 for Bi 6s. A shell may have gaps between its marks, so its centre is a mean and needn't be a level. Weight in a distant band can pull a mark far out, and the centre too.", "Densities of states are of both spins, and are converged to about 5%, except beside narrow peaks and in dips. Those at the Fermi level are averaged over about 0.1 eV, so beside a steep edge they take in its tail.", "The rest of the states lies in shells that aren't named, such as most elements' outer s, or in no orbital, as between the atoms. Most metals' empty p shells aren't projected on, so their neighbours' counts and shares take in part of that weight.", "These states are calculated without spin–orbit coupling, which would split Bi 6p."], "values": {"filled_shells": {"Bi 6s": {"electrons_per_atom": 1.7, "centre_eV": -7.97, "lower_mark_eV": -9.9, "upper_mark_eV": -0.6}, "Bi 6p": {"electrons_per_atom": 1.3, "centre_eV": -3.57, "lower_mark_eV": -4.9, "upper_mark_eV": -1.2}, "Nb 4d": {"electrons_per_atom": 2.5, "centre_eV": -3.69, "lower_mark_eV": -5.3, "upper_mark_eV": -1.3}, "O 2p": {"electrons_per_atom": 5.0, "centre_eV": -2.43, "lower_mark_eV": -5.3, "upper_mark_eV": -0.7}}, "states_at_the_fermi_level_per_eV_per_atom": 0.5, "mean_states_per_eV_per_atom_in_ranges_from_the_fermi_level": {"−1.5 to 0 eV": 0.79, "−0.3 to 0 eV": 0.68, "0 to 0.3 eV": 0.18, "0 to 1.5 eV": 0.037}, "shares_at_the_fermi_level_percent": {"O 2p": 72, "Bi 6s": 18, "Bi 6p": 7, "Nb 4d": 1, "the rest": 2}, "states_at_the_fermi_level_per_eV_per_atom_of_its_element": {"Bi 6s": 0.28, "Bi 6p": 0.11, "Nb 4d": 0.074, "O 2p": 0.58}}, "structure": {"cell": {"a": 10.321, "c": 9.462}, "sites": [["Bi", "18f", 0.0465, 0.2418, 0.6626], ["Nb", "3a", 0, 0, 0], ["O", "18f", 0.0412, 0.1772, 0.8824], ["O", "18f", 0.039, 0.2021, 0.3845]], "relaxed_in": "r²SCAN", "starting_structure": "a calculated one from the Alexandria database"}, "ground_state": {"method": "r²SCAN", "program": "our DFT code", "energy_above_hull_meV_per_atom": 47, "magnetic_order": "none"}, "notes_on_the_results": {"notes": ["Within 1.5 eV of the Fermi level the density of states, per eV and atom and averaged over about 0.1 eV, is highest (1.36) at −1.30 eV. It stays above half of that from −2.78 to −0.93 eV. Within 1.5 eV of the Fermi level it is lowest (0.000) at the upper end of that range.", "The remaining notes are on the crystal's structure and ground state.", "The ground state's Fermi level lies about 0.2 eV below a gap of about 3.1 eV, with 1 hole between them for every 19 atoms."]}, "run_times": {"this_property": ["Our DFT code, r²SCAN single point with density of states (19 atoms, 6×6×6 k-mesh, 10×10×10 k-mesh for the density of states): 41 s on 16 vCPUs (Intel Xeon)."]}}